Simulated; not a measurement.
{"formula": "BiRuTe", "space_group": "P2_1/c", "property": "refractive index and optical absorption", "method": {"name": "r²SCAN with spin–orbit coupling, by independent particles, with the shift that would give HSE06's gap without the coupling, and without excitons, local fields or phonons", "program": "dft", "known_error": "In our tests it missed 15 measured gaps of compounds of Tl, Pb or Bi by 0.4 eV on average, mostly too low, and eight refractive indices were 4% too high."}, "notes": ["Each transition is smeared by 0.1 eV, which limits how well an onset is placed.", "The onsets share the error of HSE06's gap. In our tests on 13 compounds of Ru, Rh or Os without moments, to which it gave under 2.3 eV, HSE06's gap was always wider than the measured one, by 0.35 eV on average.", "The remaining notes are on the crystal's structure and ground state.", "Without spin–orbit coupling, the gap in r²SCAN of a compound of Pb, Bi or Po can be far wider than the real one, as it is in PbTe and Bi₂Te₃."], "values": {"refractive_index_at_long_wavelengths": 4.8, "electronic_permittivity": 23.1, "refractive_index_at_589_nm": 5.08, "refractive_index_at_589_nm_by_polarisation": {"at 50° from c": 4.42, "along b": 5.03, "at 26° from a": 5.72}, "birefringence_at_long_wavelengths": 0.237, "birefringence_at_589_nm": 1.304, "abbe_number": null, "onset_of_direct_absorption_at_1_per_μm_eV": 0.9, "onset_above_band_gap_eV": 0.12, "onset_of_direct_absorption_at_10_per_μm_eV": 1.26, "direct_absorption_at_589_nm_per_μm": 42, "efficiency_of_an_ideal_solar_cell_0.5_μm_thick_by_direct_absorption_percent": 23.6}, "structure": {"cell": {"a": 6.806, "b": 6.679, "c": 6.845, "beta": 114.38}, "sites": [["Bi", "4e", 0.1407, 0.143, 0.3797], ["Ru", "4e", 0.286, 0.5067, 0.2963], ["Te", "4e", 0.349, 0.6363, 0.6758]], "relaxed_in": "r²SCAN", "starting_structure": "a calculated one, made by putting other elements into a structure from the Materials Project or the Crystallography Open Database and relaxing it with the learned potential PET-OMat"}, "ground_state": {"method": "r²SCAN", "program": "dft", "energy_above_hull_meV_per_atom": 0, "magnetic_order": "none"}, "notes_on_the_results": {"notes": ["Every transition is moved up by 0.33 eV, which without the coupling would make the least direct gap 1.02 eV, as in HSE06. The coupling narrows r²SCAN's least direct gap by 0.14 eV, to 0.54 eV, which the shift makes 0.87 eV. It narrows r²SCAN's band gap by 0.04 eV, and the same change turns the 0.82 eV in HSE06 into 0.78 eV.", "The polarisations' onsets lie close together: their spread, from where one reaches 1 per μm to where all do, is 0.06 eV.", "Up to 8 eV, the mean ε₂, smoothed, has a peak of 27 at 2.7 eV.", "Light of 589 nm lies above the direct gap, so the index there is the real part of a complex one, which we haven't tested and which can change fast with the wavelength. The mean index doesn't rise from 656 nm to 486, where it is 5.05 and 4.85, so it has no Abbe number.", "Sunlight (AM1.5G) offers 55.6 mA/cm² above the band gap of 0.78 eV, of which a film 500 nm thick on a mirror, with no reflection at its front, absorbs 51.4 by direct transitions. With only the radiative loss of a perfect absorber with that gap, a film's efficiency would be 23.6%.", "Without the coupling, by the same functional and shift, absorption would reach 1 per μm at 1.03 eV, which is 0.21 eV above its band gap of 0.82 eV; the spread between polarisations would be 0.09 eV; at 589 nm the absorption would be 36 per μm and the index 5.13; a film's efficiency would be 22.6%."]}, "run_times": {"this_property": ["r²SCAN single point (12 atoms, 36 k-points): 10 s on 4 vCPUs (AMD EPYC).", "HSE06 single point with band energies (12 atoms, 56 k-points, bands at 11 k-points): 57 s on 16 vCPUs (AMD EPYC).", "HSE06 single point (12 atoms, 56 k-points): 3.2 min on 16 vCPUs (AMD EPYC).", "r²SCAN+SOC single point with band energies (12 atoms, 56 k-points, with a search for the band edges over many further k-points): 28 s on 16 vCPUs (AMD EPYC).", "r²SCAN+SOC ground state and band symmetries (12 atoms, 4×4×4 k-mesh): 91 s on 16 vCPUs (AMD EPYC).", "r²SCAN+SOC single point with independent-particle optics (12 atoms, 5×5×5 k-mesh, 10×10×10 k-mesh for the optics, 146 empty bands): 26 min on 32 vCPUs (AMD EPYC).", "r²SCAN single point with independent-particle optics (12 atoms, 5×5×5 k-mesh, 10×10×10 k-mesh for the optics, 73 empty bands): 3.3 min on 16 vCPUs (AMD EPYC).", "r²SCAN single point with independent-particle optics (12 atoms, 120 k-points, 73 empty bands): 33 min on 4 vCPUs (AMD EPYC).", "Together these used 18 vCPU-hours."]}}